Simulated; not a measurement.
{"property": "XPS core-level shifts at a defect", "host": "silicon", "formula": "Si", "space_group": "Fd-3m", "defect": "Al on a site of Si next to an interstitial Ni", "symbol": "Al_Si–Ni_i(-1)", "charge": -1, "series": ["Core-level shifts of Al in silicon", "Core-level shifts of Ni in silicon", "Core-level shifts of the host's atoms around a guest on a site of Si next to an interstitial Ni in silicon"], "method": "Every value is calculated by DFT, and not measured, in the plane-wave PAW program VASP 6.6.1. The cell has 216 sites, on a lattice from r²SCAN in our DFT code, with one mean-value k-point, a cutoff of 320 eV, a finer grid for the density than usual and the PAW files Al_GW, Ni and Si_GW. The start is the lowest state of this charge in an earlier search of many sites, shapes and spins, in r²SCAN and HSE06. Its relaxation is in the meta-GGA r²SCAN, as a closed shell. That state's bonds, charges and core levels are used to choose at most three atoms, within 5.5 Å of the defect. On that structure, r²SCAN, the screened hybrid HSE06 and the GGA PBEsol give each one's binding energy as the difference of two total energies (ΔSCF), without and with a whole core hole. Its electron leaves the cell, the valence electrons relax, and the atoms and the other core electrons are held. The hole has no spin, and there is no spin–orbit coupling. Such an energy holds a constant of the PAW file, so only its shift is given, from a reference in the same supercell. Our own code aligns each cell with the perfect one by its far atoms' core levels, and takes out the potential of a charged defect's images, as Kumagai and Oba's point charges (Phys. Rev. B 89, 195205) in the crystal's calculated static permittivity. The warm-ups start from neutral atoms' density, which in a charged cell draws a harmless warning from VASP's mixer (BRMIX).", "definitions": "A positive shift is to a higher binding energy. It's that between two peaks of one sample, with one Fermi level, in the limit of few defects. A defect that moves the Fermi level also moves all the peaks together, which isn't counted. A charged defect's own potential is counted, with no screening by free carriers or by a nearby defect of the other sign. The initial-state part is from the Kohn–Sham core level in the ground state, and the screening part is the rest, which is negative where the electrons screen the hole better than at the reference. The final state is the one that an SCF with a closed shell reached, and there are no satellites, widths or intensities. Few atoms lie beside a dilute defect, so a shift doesn't show that its peak could be seen. A small v is a vacancy.", "lab_check": "This method missed its lab check, whose mark was a mean miss of 25%. On 36 shifts of a host's atom with one or two known bonds changed, r²SCAN's mean miss was 0.63 eV, or 56% of the measured shifts' mean size (59% in HSE06 and 52% in PBEsol). Of the 34 that were measured at 0.3 eV or more, it gave 33 the right sign and 1 almost no shift, but it gave the smaller shift of Si–H in silicon the wrong sign. All are lines of O, C, Si, Ge or As, so no metal's line was checked, and none was measured at a lone defect in a bulk crystal. They are of the same bond at a surface, at an interface or in a film, where its strain, screening and charge differ. Our shift was too large in 13 of the 14 where our defect was charged (mostly O–H), and too small in 15 of the 22 where it was neutral. On 6 shifts between two forms of a guest, mostly in heavily doped or implanted samples, r²SCAN's mean miss was 2.55 eV (89%), with every sign right. Most of that miss is from two shifts in SiO₂ between forms of opposite charge, which it made about 2.5 times too large.", "known_error": "In our tests in r²SCAN, a cell about twice as large moved 35 shifts at 16 charged defects by a mean 0.02 eV (1.5% of their mean size) and at most 0.08, and 12 shifts at 6 neutral ones by a mean 0.04 eV (6%) and at most 0.15, at a deep defect in silicon. A cutoff of 600 eV with harder PAW files for the light elements moved 20 shifts by a mean 0.01 eV (0.7%). Like atoms' core levels in the perfect cells differ by up to 0.04 eV, and mostly by under 0.01, so a shift of under 0.1 eV means little. Searching 61 defects again, with three times the random moves, found a lower state at 7 of their 183 stable charges (4%).", "notes": ["With one k-point, atoms that should be alike beside a deep defect in silicon can differ in their places and shifts, and the most shifted of them is the one given. ", "In our tests on a few gas molecules, the frozen core of this PAW file for Al put two Al 2p shifts a mean 0.15 eV (12%) off all-electron ΔSCF's in PySCF.", "In our tests on a few gas molecules, the frozen core of this PAW file for Si made Si 2p shifts about 10% larger than all-electron ΔSCF's in PySCF with bonds to F or Cl, and about 20% with bonds to O."], "lines": [{"line": "Al 2p", "atom": "Al1", "which": "the defect's own Al", "neighbours_in_r²SCAN": "4 Si at 2.38 to 2.48 Å and 1 Ni at 2.39 Å", "against": "the line of Al_Si(-1) in the same crystal", "shift_eV": {"r²SCAN": 0.12, "HSE06": 0.11, "PBEsol": 0.1}, "agreement_between_methods": "The three methods don't settle the sign, as at least one is within 0.1 eV of zero. They span 0.02 eV, or 18% of their mean size.", "parts_in_r²SCAN_eV": {"initial_state": 0.14, "screening": -0.02}, "alignment_and_images_included_in_r²SCAN_eV": 0.04, "reference_sites_in_r²SCAN": [{"neighbours": "4 Si at 2.41 to 2.42 Å"}]}, {"line": "Ni 2p", "atom": "Ni2", "which": "the defect's own Ni", "neighbours_in_r²SCAN": "5 Si at 2.28 to 2.37 Å and 1 Al at 2.39 Å", "against": "the line of Ni_i(0) in the same crystal", "shift_eV": {"r²SCAN": -0.5, "HSE06": -0.53, "PBEsol": -0.47}, "agreement_between_methods": "The three methods agree on the sign. They span 0.06 eV, or 12% of their mean size.", "parts_in_r²SCAN_eV": {"initial_state": -0.46, "screening": -0.04}, "alignment_and_images_included_in_r²SCAN_eV": -0.21, "reference_sites_in_r²SCAN": [{"neighbours": "6 Si at 2.29 to 2.35 Å"}]}, {"line": "Si 2p", "atom": "Si7", "which": "the Si whose bonds the defect changes most, or one of several such, which is on or near a site of its own, 2.4 Å from the nearest part of the defect", "neighbours_in_r²SCAN": "3 Si at 2.34 to 2.38 Å, 1 Ni at 2.37 Å and 1 Al at 2.48 Å", "against": "the line of Si in the perfect crystal", "shift_eV": {"r²SCAN": -0.73, "HSE06": -0.75, "PBEsol": -0.67}, "agreement_between_methods": "The three methods agree on the sign. They span 0.08 eV, or 11% of their mean size.", "parts_in_r²SCAN_eV": {"initial_state": -0.69, "screening": -0.04}, "alignment_and_images_included_in_r²SCAN_eV": -0.18, "reference_sites_in_r²SCAN": [{"neighbours": "4 Si at 2.36 Å"}]}], "structure_in_r²SCAN": {"shape": "One Al lies on a 4-fold site of Si, with 4 Si at 2.38 to 2.48 Å and 1 Ni at 2.39 Å. One Ni lies between the sites, with 5 Si at 2.28 to 2.37 Å and 1 Al at 2.39 Å. Those two atoms are 2.39 Å apart.", "largest_force_eV_per_Å": 0.04, "triplet_above_the_closed_shell_at_this_structure_and_k_point_eV": 0.77, "nearest_and_most_shifted_atoms": {"columns": "atom, x, y and z (Å from the defect's middle), and initial-state shift (eV; Al 2p, Ni 2p and Si 2p) from its own site in the perfect crystal, or for one of the defect's own atoms from its reference", "rows": ["Al1 -0.433 0.437 -1.022 +0.14", "Ni2 0.433 -0.437 1.023 -0.46", "Si3 -0.419 -2.397 1.820 -0.30", "Si4 2.395 0.419 1.819 -0.28", "Si5 0.961 -0.965 3.195 -0.25", "Si6 -1.797 -0.995 0.477 -0.67", "Si7 0.991 1.797 0.478 -0.69", "Si8 -1.838 1.833 -2.344 -0.74", "Si9 0.999 -1.002 -2.333 -0.80", "Si10 2.328 -2.329 -0.928 -0.28", "Si11 0.965 -3.705 0.432 -0.25", "Si12 3.702 -0.967 0.432 -0.25", "Si13 -0.399 0.399 4.534 -0.26", "Si14 -3.135 0.386 1.804 -0.33", "Si15 -0.386 3.136 1.806 -0.34", "Si16 -1.750 1.748 3.147 -0.24", "Si17 2.341 0.373 -3.671 -0.31", "Si18 -0.374 -2.343 -3.673 -0.31"]}, "references": {"Al_Si(-1)": "One Al lies on a 4-fold site of Si, with 4 Si at 2.41 to 2.42 Å.", "Ni_i(0)": "One Ni lies between the sites, with 6 Si at 2.29 to 2.35 Å."}, "primitive_cell_Å": ["0.0000 2.7221 -2.7221", "-2.7221 -2.7221 0.0000", "0.0000 2.7221 2.7221"], "supercell_matrix": [[-3, -6, -3], [-3, 0, 3], [-3, 0, -3]], "nearest_image_Å": 16.3}, "run_times": ["r²SCAN relaxation in VASP, with core levels and a triplet's single point, 3 runs (216 to 217 atoms): 908 to 1,822 s each on 16 vCPUs (AMD EPYC, Intel Xeon).", "r²SCAN relaxation of the perfect cell in VASP, with core levels (216 atoms): 389 s on 16 vCPUs (AMD EPYC).", "r²SCAN single point in VASP, and its Bader charges in critic2 (216 atoms): 1,097 s on 16 vCPUs (AMD EPYC).", "r²SCAN single points without a core hole and with each, in VASP, from a semilocal warm-up, 4 runs (216 to 217 atoms): 558 to 3,568 s each on 16 vCPUs (AMD EPYC).", "HSE06 single point without a core hole, in VASP, from a semilocal warm-up, 4 runs (216 to 217 atoms): 1,237 to 8,398 s each on 16 vCPUs (AMD EPYC, Intel Xeon).", "HSE06 single point with a core hole, in VASP, from a semilocal warm-up, 6 runs (216 to 217 atoms): 1,091 to 2,362 s each on 16 vCPUs (AMD EPYC, Intel Xeon).", "PBEsol single points without a core hole and with each, in VASP, from a semilocal warm-up, 4 runs (216 to 217 atoms): 390 to 1,986 s each on 16 vCPUs (AMD EPYC).", "PBEsol single point without a core hole, in VASP, from a semilocal warm-up (216 atoms): 176 s on 16 vCPUs (AMD EPYC)."]}